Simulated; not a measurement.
{"formula": "C16H22Cl6F2N2Sn", "space_group": "P-1", "property": "refractive index and optical absorption", "method": {"name": "r²SCAN+rVV10 by independent particles, moved to HSE06's gap, without excitons, local fields, phonons or spin–orbit coupling", "program": "dft", "known_error": "In our tests on three crystals of molecules or rare-gas atoms the refractive index was 6 to 9% too high, partly because their relaxed cells are denser than the measured ones."}, "notes": ["Local fields, which are strong in a molecule or a molecular ion, would lower the index most along its bonds, and can halve the birefringence.", "The onsets rest on HSE06's gap, which is too narrow in such crystals, and leave out excitons, which lower a real edge and so take back much of that error, or reverse it. In our two tests, that gap lay 0.3 and 0.4 eV above the measured edge of absorption.", "Coordinates of k are in the reciprocal axes of the conventional cell.", "The remaining notes are on the crystal's structure and ground state.", "In a crystal of molecules, the gap in r²SCAN+rVV10 was typically 35 to 45% narrower than by G₀W₀ in our tests."], "values": {"refractive_index_at_long_wavelengths": 1.73, "electronic_permittivity": 2.98, "refractive_index_at_589_nm": 1.76, "refractive_index_at_589_nm_by_polarisation": {"at 48° from b": 1.64, "at 37° from a": 1.81, "at 38° from c": 1.83}, "birefringence_at_long_wavelengths": 0.165, "birefringence_at_589_nm": 0.185, "abbe_number": 29, "onset_of_direct_absorption_at_1_per_μm_eV": 3.99, "onset_above_band_gap_eV": 0.2, "onset_of_direct_absorption_at_10_per_μm_eV": 5.23, "direct_absorption_at_589_nm_per_μm": 0, "efficiency_of_an_ideal_solar_cell_0.5_μm_thick_by_direct_absorption_percent": 0.1}, "structure": {"cell": {"a": 7.163, "b": 7.92, "c": 10.638, "alpha": 89.31, "beta": 95.04, "gamma": 113.44}, "sites": [["N", "2i", 0.3795, 0.802, 0.1914], ["H", "2i", 0.0446, 0.5883, 0.7043], ["H", "2i", 0.1545, 0.9247, 0.3786], ["H", "2i", 0.2804, 0.5254, 0.2454], ["H", "2i", 0.2362, 0.558, 0.081], ["H", "2i", 0.2407, 0.8137, 0.1857], ["H", "2i", 0.3491, 0.5225, 0.6754], ["H", "2i", 0.3659, 0.1462, 0.6781], ["H", "2i", 0.4881, 0.6009, 0.1484], ["H", "2i", 0.4643, -0.027, 0.6866], ["H", "2i", 0.4416, 0.3408, 0.5028], ["H", "2i", 0.4594, 0.8844, 0.1224], ["Sn", "1a", 0, 0, 0], ["C", "2i", 0.086, 0.7569, 0.5413], ["C", "2i", 0.1353, 0.6439, 0.626], ["C", "2i", 0.1984, 0.8348, 0.441], ["C", "2i", 0.3065, 0.6087, 0.609], ["C", "2i", 0.3433, 0.6072, 0.1647], ["C", "2i", 0.3685, 0.7958, 0.424], ["C", "2i", 0.4226, 0.684, 0.5086], ["C", "2i", 0.4947, 0.879, 0.3167], ["Cl", "2i", 0.105, 0.2617, 0.855], ["Cl", "2i", 0.2162, 0.8694, 0.9073], ["Cl", "2i", 0.2858, 0.1715, 0.1523], ["F", "2i", 0.0787, 0.2059, 0.4423]], "relaxed_in": "r²SCAN+rVV10", "starting_structure": "a measured one from the Crystallography Open Database"}, "ground_state": {"method": "r²SCAN+rVV10", "program": "dft", "energy_above_hull_meV_per_atom": 136, "magnetic_order": "none"}, "notes_on_the_results": {"notes": ["Every transition is moved up by 0.74 eV, which makes the least direct gap 3.81 eV, as in HSE06. The band gap in HSE06 is 3.79 eV, and without phonons nothing is absorbed between the two.", "The transition across r²SCAN+rVV10's least direct gap, at the zone-boundary point k = (0, 0, 0.5), is forbidden or nearly so: its Kane energy 2|p|²/m is under 0.01 eV. The first transition at that point whose mean Kane energy is 1 eV or more lies 1.63 eV higher.", "Some polarisation reaches 1 per μm at 3.93 eV, and at 4.97 eV all of them do, a spread of 1.04 eV. The first polarisation lies at 23° from c and the last at 48° from b, 47° apart.", "Up to 11 eV, the mean ε₂, smoothed by 0.1 eV, has peaks of 3.6 at 6.0 eV, 3.1 at 7.4 eV, 2.5 at 9.0 eV and 2.5 at 9.5 eV.", "The remaining notes are on the crystal's structure and ground state.", "Its volume ends 6% smaller than in the measured structure from which it began. The calculation leaves out thermal and zero-point expansion."]}, "run_times": {"this_property": ["HSE06 single point with band energies (49 atoms, 12 k-points, bands at 7 k-points): 40 s on 16 vCPUs (Intel Xeon).", "r²SCAN+rVV10 single point with independent-particle optics (49 atoms, 40 k-points, 210 bands, k·p interpolation between the k-points): 71 s on 16 vCPUs (Intel Xeon).", "r²SCAN+rVV10 single point with independent-particle optics (49 atoms, 40 k-points, 1 k-point for the optics, 71 empty bands): 46 s on 16 vCPUs (Intel Xeon).", "Together these used 42 vCPU-minutes."]}}